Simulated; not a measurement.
{"formula": "Ag2MgScF7", "space_group": "Imm2", "property": "Seebeck coefficient against doping and temperature", "of": {"carriers": "electrons"}, "method": {"name": "Boltzmann equation at a constant relaxation time, on HSE06's bands with spin–orbit coupling, as our own script fitted them to its levels and r²SCAN's", "program": "The DFT code and BoltzTraP2 26.3.1", "known_error": "In our only tests with gaps over 1 eV in r²SCAN, on three oxides and TiCoSb, whose gaps reach 2.2 eV, it fell short of all 14 measured coefficients, typically by a third."}, "notes": ["BoltzTraP2 interpolated the bands from 79 k-points that symmetry leaves distinct, and misses further points near the edges by about 1 meV.", "Each mass is that of one parabolic band with as many electrons and the same conductivity or Seebeck coefficient.", "The values without an axis are for grains of all orientations side by side.", "While one sign of carrier conducts, the coefficient depends on how the relaxation time changes with energy, and not on its length. The second set of values has scattering in proportion to the density of states, which in doped crystals missed measurements by more, nearly always falling short, and sometimes had the wrong sign.", "The highest power factor is sought among the dopings of 10¹⁷ to 10²¹ per cm³ that give the coefficient the carriers' own sign, and leave the Fermi level within 0.5 eV of the gap.", "Doping only moves the Fermi level in the static crystal's bands, which is crude at 10²¹ per cm³. Phonon drag and polarons are left out, and whether the crystal can be so doped or so heated isn't calculated.", "The remaining notes are on the crystal's structure and ground state.", "r²SCAN puts Cu's and Ag's filled d levels too high, so such a compound's gap is typically 1 to 2 eV too narrow, and can close."], "caution": "Some of these results are doubtful; see the notes after them.", "values": {"net_doping_per_cm3": [1e+18, 1e+19, 1e+20, 1e+21], "seebeck_coefficient_microvolt_per_K": {"300 K": [-430, -237, -82, null], "600 K": [-520, -324, -144, null], "900 K": [-573, -376, -188, null]}, "seebeck_coefficient_with_scattering_by_density_of_states_microvolt_per_K": {"300 K": [-380, -192, -56, null], "600 K": [-472, -277, -106, null], "900 K": [-524, -327, -144, null]}, "seebeck_coefficient_by_axis_microvolt_per_K": {"a": {"300 K": [-430, -237, -83, null], "600 K": [-521, -325, -145, null], "900 K": [-575, -378, -190, null]}, "b": {"300 K": [-429, -237, -82, null], "600 K": [-520, -324, -144, null], "900 K": [-573, -376, -188, null]}, "c": {"300 K": [-429, -237, -82, null], "600 K": [-519, -323, -142, null], "900 K": [-571, -374, -186, null]}}, "conductivity_over_relaxation_time_1e18_per_ohm_m_s": {"300 K": [0.046, 0.45, 4.4, null], "600 K": [0.044, 0.44, 4.4, null], "900 K": [0.043, 0.43, 4.3, null]}, "conductivity_over_relaxation_time_by_axis_1e18_per_ohm_m_s": {"a": {"300 K": [0.047, 0.46, 4.6, null], "600 K": [0.046, 0.46, 4.5, null], "900 K": [0.045, 0.45, 4.4, null]}, "b": {"300 K": [0.045, 0.45, 4.4, null], "600 K": [0.044, 0.44, 4.3, null], "900 K": [0.043, 0.43, 4.2, null]}, "c": {"300 K": [0.045, 0.45, 4.3, null], "600 K": [0.043, 0.43, 4.2, null], "900 K": [0.042, 0.42, 4.1, null]}}, "fermi_level_above_the_conduction_band_bottom_eV": {"300 K": [-0.06, 0.0, 0.12, null], "600 K": [-0.18, -0.06, 0.1, null], "900 K": [-0.32, -0.14, 0.07, null]}, "conductivity_mass_in_electron_masses": {"300 K": [0.62, 0.62, 0.64, null], "600 K": [0.63, 0.63, 0.65, null], "900 K": [0.65, 0.65, 0.66, null]}, "seebeck_mass_in_electron_masses": {"300 K": [0.61, 0.61, 0.62, null], "600 K": [0.61, 0.62, 0.62, null], "900 K": [0.62, 0.62, 0.62, null]}, "highest_power_factor_over_relaxation_time_1e10_W_per_m_K2_s": {"300 K": 3.3, "600 K": 9.0, "900 K": 16}, "doping_at_that_power_factor_per_cm3": {"300 K": 4e+19, "600 K": 1e+20, "900 K": 2e+20}, "seebeck_coefficient_at_that_power_factor_microvolt_per_K": {"300 K": -130, "600 K": -136, "900 K": -134}, "gap_of_these_bands_eV": 4.03}, "structure": {"cell": {"a": 7.408, "b": 10.487, "c": 7.779}, "sites": [["Ag", "4c", 0.2431, 0, 0], ["Ag", "4d", 0, 0.2632, 0.2132], ["Mg", "4c", 0.2483, 0, 0.4644], ["Sc", "4d", 0, 0.2482, 0.7166], ["F", "2a", 0, 0, 0.3841], ["F", "2b", 0, 0.5, 0.0402], ["F", "4d", 0, 0.1535, 0.9452], ["F", "4d", 0, 0.349, 0.4921], ["F", "8e", 0.1983, 0.1325, 0.6393], ["F", "8e", 0.1995, 0.3674, 0.7884]], "relaxed_in": "r²SCAN", "starting_structure": "a calculated one from the Materials Cloud three-dimensional crystals database, as copied in the data set Massive Atomic Diversity"}, "ground_state": {"method": "r²SCAN", "program": "dft", "energy_above_hull_meV_per_atom": 8, "magnetic_order": "none"}, "notes_on_the_results": {"notes": ["The bands are r²SCAN's, corrected by a fit to HSE06's own levels at 36 k-points. Near the edges the fit misses a point that is left out of it by about 1 meV, on average.", "The bands have a gap of 4.03 eV, against a gap of 2.45 eV in r²SCAN with spin–orbit coupling.", "Within 0.3 eV of their bottom, the conduction bands have minima at Γ (one valley).", "A null Seebeck coefficient at one doping is where the Fermi level would lie over 0.5 eV beyond the gap, which wasn't calculated."]}, "run_times": {"this_property": ["r²SCAN+SOC single point with band energies, 4 runs (22 atoms, 3×3×3 k-mesh): from 16 s (bands at 6 k-points) to 66 s (bands at 71 k-points) on 16 vCPUs (AMD EPYC), summing to 2.2 min.", "Gaussian-process model of a hybrid's correction to the bands, 3 runs: 1 to 2 s each on 4 vCPUs (Intel Xeon), summing to 4 s.", "HSE06+SOC single point with band energies, 5 runs (22 atoms, 16 k-points, bands at 6 k-points, light settings): 1.9 to 2.1 min each on 32 vCPUs (AMD EPYC), summing to 10 min.", "BoltzTraP2, band interpolation and Boltzmann transport (22 atoms, 34 bands, 79 irreducible k-points): 8 s on 4 vCPUs (Intel Xeon).", "BoltzTraP2, band interpolation and search for valleys (22 atoms, 34 bands, 79 irreducible k-points): 2 s on 4 vCPUs (Intel Xeon).", "Together these used 6.0 vCPU-hours."]}}